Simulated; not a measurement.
{"formula": "Y8SnBi3Te4", "space_group": "R-3m", "property": "relaxed structure and formation energy", "method": {"name": "r²SCAN+rVV10", "program": "our DFT code"}, "notes": ["A learned potential took the relaxation's first steps, and DFT finished it. No distortion of lower symmetry was looked for, except any that an order of spins or orbitals brings, so the crystal may be unstable against one.", "The values with spin–orbit coupling rest on a further run, with no atom moved. All the others leave it out. In our tests on six compounds, our DFT code and VASP differed by 0.01 eV per atom on average in the coupling's effect on the formation energy.", "The hull is built from a list of measured and predicted phases of these elements, in the same method. Most of those were relaxed by a learned potential and then loosely by DFT, which in a few left the potential's cell as it was.", "In our tests the cohesive energies of 22 transition metals missed by 0.4 eV per atom on average, and a compound carries its elements' errors in proportion.", "Without spin–orbit coupling, which lowers free atoms of Tl, Pb, Bi and Po, the cohesive energy is too high.", "The states at the Fermi level are averaged over about 0.1 eV.", "A label such as Y1 counts that element's sites, in the structure's order.", "Our list of phases has no other structure of this formula, so none was compared."], "values": {"formation_energy_eV_per_atom": -1.362, "energy_above_hull_meV_per_atom": 7, "cohesive_energy_eV_per_atom": 4.85, "band_gap_eV": 0.0, "states_at_fermi_level_per_eV_per_atom": 0.36, "unenhanced_sommerfeld_coefficient_mJ_per_K2_per_mol_of_atoms": 0.85, "density_g_per_cm3": 6.8, "volume_Å3_per_atom": 30.01, "magnetic_order": "none", "formation_energy_with_spin_orbit_eV_per_atom": -1.348, "band_gap_with_spin_orbit_eV": 0.0, "states_at_fermi_level_with_spin_orbit_per_eV_per_atom": null, "dimensions_of_bonding": 3, "is_polar": false, "nearest_neighbours_Å": {"Y–Sn": 3.03, "Y–Bi": 3.09, "Y–Te": 3.12}, "neighbours": {"Y1": "3 Bi at 3.09 Å and 3 Te at 3.12 Å", "Y2": "1 Sn at 3.03 Å, 2 Bi at 3.09 Å and 3 Te (2 at 3.12 and 1 at 3.19 Å)", "Sn": "6 Y at 3.03 Å [octahedron]", "Bi": "6 Y at 3.09 Å [octahedron, angles 87 to 93°]", "Te1": "6 Y at 3.19 Å [TeY₆ octahedron]", "Te2": "6 Y at 3.12 Å [TeY₆ octahedron]"}, "lowest_mixture_of_other_formulas": [{"formula": "Y4Bi3Te", "space_group": "I4/mmm", "share_of_atoms": 0.5, "formation_energy_eV_per_atom": -1.272, "structure_is_from": "Alexandria"}, {"formula": "Y3SnTe2", "space_group": "C2/c", "share_of_atoms": 0.375, "formation_energy_eV_per_atom": -1.426, "structure_is_from": "Alexandria"}, {"formula": "YTe", "space_group": "P6_3/mmc", "share_of_atoms": 0.125, "formation_energy_eV_per_atom": -1.578, "structure_is_by_analogy": true}], "energy_above_that_mixture_meV_per_atom": 7}, "structure": {"cell": {"a": 8.801, "c": 21.472}, "sites": [["Y", "6c", 0, 0, 0.2514], ["Y", "18h", 0.1633, 0.8367, 0.0805], ["Sn", "3a", 0, 0, 0], ["Bi", "9e", 0.5, 0, 0], ["Te", "3b", 0, 0, 0.5], ["Te", "9d", 0.5, 0, 0.5]], "relaxed_in": "r²SCAN+rVV10", "before_relaxation": {"source": "a calculated one from the Alexandria database", "space_group": "R-3m", "cell": {"a": 8.863, "c": 21.603}, "sites": [["Y", "6c", 0, 0, 0.251], ["Y", "18h", 0.163, 0.837, 0.0808], ["Sn", "3a", 0, 0, 0], ["Bi", "9e", 0.5, 0, 0], ["Te", "3b", 0, 0, 0.5], ["Te", "9d", 0.5, 0, 0.5]]}}, "notes_on_the_results": {"notes": ["Through its 3 Te, each Y shares edges with 3 Y, and corners with 9 Y (Y–Te–Y 87 to 180°). That count leaves out Sn and Bi.", "The formation energy is relative to hcp Y (ferromagnetic in r²SCAN+rVV10, unlike the real metal; the moments lower that metal by about 40 meV per Y atom), grey Sn, rhombohedral Bi and trigonal Te.", "The YTe in the mixture lies 35 meV per atom below a measured form, which is in space group Fm-3m (COD 9008769).", "No lower state came from starting with parallel spins.", "No value is given for the states at the Fermi level with spin–orbit coupling, since the k-mesh may be too coarse for them."], "on_the_method": {"known_error": "On compounds with a large volume per atom in our tests, it missed measured formation enthalpies by 0.06 eV per atom and volumes by 1.7% on average. Its competing phases and elements may have used any of our builds. Put on one zero, their energies agreed within 0.13 meV per atom in nine of ten, but about one magnetic run in fifty ended in another state."}}, "run_times": {"relaxation_and_ground_state": ["The learned potential PET-MAD, first guess at the structure, which DFT may not use (16 atoms): 12 s on 4 vCPUs (Intel Xeon).", "Our DFT code, r²SCAN+rVV10 single point, 2 runs (16 atoms): 16 s (4×4×4 k-mesh, light settings) and 19 s (3×3×3 k-mesh, spin-polarised) on 4 vCPUs.", "Our DFT code, r²SCAN+rVV10 single point, 3 runs (16 atoms): from 6 s (4×4×4 k-mesh, spin-polarised, light settings) to 18 s (8×8×8 k-mesh) on 16 vCPUs (AMD EPYC), summing to 31 s.", "Our DFT code, r²SCAN+rVV10 relaxation (16 atoms, 108 k-points, 5 steps): 18 s on 16 vCPUs (AMD EPYC).", "Our DFT code, r²SCAN+rVV10 single point with band energies (16 atoms, 98 k-points, bands at 60 k-points): 18 s on 16 vCPUs (AMD EPYC).", "Our DFT code, r²SCAN+rVV10 single point with density of states (16 atoms, 50 k-points, 400-point k-mesh for the density of states): 8 s on 16 vCPUs (AMD EPYC).", "Our DFT code, r²SCAN+rVV10+SOC single point with density of states (16 atoms, 50 k-points, 400-point k-mesh for the density of states): 30 s on 16 vCPUs (AMD EPYC).", "Together these used 31 vCPU-minutes."]}}